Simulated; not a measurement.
{"formula": "Li2MgPt2O6", "space_group": "C2/m", "property": "orbital make-up of the electronic states", "method": {"name": "r²SCAN, with Löwdin's projections of the states", "program": "our DFT code", "known_error": "In our tests on 61 crystals, our DFT code and VASP agreed within 0.05 eV on a centre and 1 point on a share nine times in ten, but another choice of orbitals often changes a share by 10 to 60% of itself, and typically moves a centre by 0.1 eV, or by 0.3 for an early metal's d and 0.7 for a metal's p."}, "notes": ["Our DFT code projects the states on free atoms' orbitals, made orthogonal by Löwdin's method, and our own script averages over energy, so counts and shares are approximate.", "A shell's centre is the mean energy of the middle 80% of its filled states, over all its element's atoms, and its marks are the means around their 10% and 90% points. Its count includes its share of the bonds, so a formally empty shell has one too.", "What a shell has below the lowest energy that is counted, as in the 2s bands of N, O and F, is left out, so its count can be short.", "Energies are from the valence-band top, and states are counted down to −12 eV. A shell may have gaps between its marks, so its centre is a mean and needn't be a level. Weight in a distant band can pull a mark far out, and the centre too.", "The shares of the highest filled and the lowest empty state are means over any states that are degenerate with them. Those within 0.3 eV can differ, since a flatter band nearby can outweigh that state.", "The rest of the states lies in shells that aren't named, such as most elements' outer s, or in no orbital, as between the atoms. Most metals' empty p shells aren't projected on, so their neighbours' counts and shares take in part of that weight.", "These states are calculated without spin–orbit coupling, which would split Pt 5d.", "The remaining notes are on the crystal's structure and ground state.", "In our tests on compounds of Rh, Ir, Pd, Pt or Au with oxygen or a halogen, the gap in r²SCAN was typically 30 to 50% narrower than HSE06's, which may itself be too wide."], "structure": {"cell": {"a": 5.235, "b": 9.162, "c": 5.158, "beta": 110.84}, "sites": [["Li", "4g", 0, 0.1713, 0], ["Mg", "2c", 0, 0, 0.5], ["Pt", "4h", 0, 0.3356, 0.5], ["O", "4i", 0.2526, 0, 0.2824], ["O", "8j", 0.2454, 0.1755, 0.7208]], "relaxed_in": "r²SCAN", "starting_structure": "a calculated one from the Alexandria database"}, "values": {"filled_shells": {"Pt 5d": {"electrons_per_atom": 7.7, "centre_eV": -3.57, "lower_mark_eV": -6.6, "upper_mark_eV": -0.4}, "O 2p": {"electrons_per_atom": 5.0, "centre_eV": -3.48, "lower_mark_eV": -6.3, "upper_mark_eV": -0.7}}, "shares_within_0.3_eV_of_the_valence_band_top_percent": {"O 2p": 52, "Pt 5d": 45, "the rest": 3}, "shares_within_0.3_eV_of_the_conduction_band_bottom_percent": {"Pt 5d": 50, "O 2p": 37, "the rest": 12}, "shares_of_the_highest_filled_state_percent": {"O 2p": 62, "Pt 5d": 36, "the rest": 2}, "shares_of_the_lowest_empty_state_percent": {"Pt 5d": 52, "O 2p": 32, "the rest": 16}}, "ground_state": {"method": "r²SCAN", "program": "our DFT code", "energy_above_hull_meV_per_atom": 38, "magnetic_order": "none"}, "run_times": {"this_property": ["Our DFT code, r²SCAN single point with density of states (11 atoms, 180 k-points, 2,028-point k-mesh for the density of states): 27 s on 16 vCPUs (Intel Xeon)."]}}